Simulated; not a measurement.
{"formula": "C2H3ClOS", "space_group": "Pnma", "property": "refractive index and optical absorption", "method": {"name": "r²SCAN+rVV10 by independent particles, moved to HSE06's gap, without excitons, local fields, phonons or spin–orbit coupling", "program": "dft", "known_error": "In our tests on three crystals of molecules or rare-gas atoms the refractive index was 6 to 9% too high, partly because their relaxed cells are denser than the measured ones."}, "notes": ["Local fields, which are strong in a molecule or a molecular ion, would lower the index most along its bonds, and can halve the birefringence, though they hardly changed a carbonate's.", "The onsets rest on HSE06's gap, which is too narrow in such crystals, and leave out excitons, which lower a real edge and so take back much of that error, or reverse it. In our two tests, that gap lay 0.3 and 0.4 eV above the measured edge of absorption.", "Coordinates of k are in the reciprocal axes of the conventional cell.", "The remaining notes are on the crystal's structure and ground state.", "In a crystal of molecules, the gap in r²SCAN+rVV10 was typically 35 to 45% narrower than by G₀W₀ in our tests."], "values": {"refractive_index_at_long_wavelengths": 1.75, "electronic_permittivity": 3.06, "refractive_index_at_589_nm": 1.78, "refractive_index_at_589_nm_by_polarisation": {"along a": 1.89, "along b": 1.56, "along c": 1.87}, "birefringence_at_long_wavelengths": 0.293, "birefringence_at_589_nm": 0.329, "abbe_number": 31, "onset_of_direct_absorption_at_1_per_μm_eV": 5.1, "onset_above_band_gap_eV": 0.01, "onset_of_direct_absorption_at_10_per_μm_eV": 5.12, "direct_absorption_at_589_nm_per_μm": 0, "efficiency_of_an_ideal_solar_cell_0.5_μm_thick_by_direct_absorption_percent": 0.0}, "structure": {"cell": {"a": 6.079, "b": 6.38, "c": 11.102}, "sites": [["C", "4c", 0.0724, 0.25, 0.0119], ["C", "4c", 0.4147, 0.25, 0.8583], ["H", "4c", 0.0933, 0.25, 0.6478], ["H", "8d", 0.1522, 0.6093, 0.3168], ["O", "4c", 0.4543, 0.25, 0.5739], ["S", "4c", 0.356, 0.25, 0.0174], ["Cl", "4c", 0.46, 0.25, 0.3382]], "relaxed_in": "r²SCAN+rVV10", "starting_structure": "a measured one from the Crystallography Open Database"}, "ground_state": {"method": "r²SCAN+rVV10", "program": "dft", "energy_above_hull_meV_per_atom": 214, "magnetic_order": "none"}, "notes_on_the_results": {"notes": ["Every transition is moved up by 0.91 eV, which makes the least direct gap 5.10 eV, as in HSE06. That is also its band gap, to within 0.02 eV.", "The transition across r²SCAN+rVV10's least direct gap, at a point near k = (0.42, 0, 0), is allowed: its Kane energy 2|p|²/m is 1.65 eV, as a mean over polarisations (4.9 along a, 0.00 along b and 0.01 along c). That is summed over the 2 transitions within about 0.03 eV of the lowest. Another strong transition lies only 0.05 eV higher, and isn't counted.", "Some polarisation reaches 1 per μm at 5.10 eV, and at 5.30 eV all of them do, a spread of 0.20 eV. By axis, it is first reached at 5.10 eV along a, 5.28 eV along b and 5.30 eV along c.", "Up to 12 eV, the mean ε₂, smoothed by 0.1 eV, has peaks of 3.4 at 5.4 eV, 3.8 at 7.0 eV and 3.9 at 10.2 eV.", "The remaining notes are on the crystal's structure and ground state.", "Its volume ends 7% smaller than in the measured structure from which it began. The calculation leaves out thermal and zero-point expansion."]}, "run_times": {"this_property": ["HSE06 single point with band energies (32 atoms, 18 k-points, bands at 8 k-points): 14 s on 16 vCPUs (AMD EPYC).", "r²SCAN+rVV10 single point with independent-particle optics (32 atoms, 48 k-points, 24-point k-mesh for the optics, 154 bands, k·p interpolation between the k-points): 22 s on 16 vCPUs (Intel Xeon).", "r²SCAN+rVV10 single point with independent-particle optics (32 atoms, 48 k-points, 1 k-point for the optics, 55 empty bands): 17 s on 16 vCPUs (Intel Xeon).", "Together these used 14 vCPU-minutes."]}}